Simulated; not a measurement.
{"formula": "BaV13O18", "space_group": "P-1", "property": "refractive index and optical absorption", "method": {"name": "r²SCAN+U by independent particles, moved to HSE06's gap, without excitons, local fields, phonons or spin–orbit coupling", "program": "dft", "known_error": "We have no test on magnets, and in our tests on 54 other crystals with direct gaps over 1.2 eV, it missed the refractive index measured below the gap by 3% on average."}, "notes": ["HSE06 can hold up moments and open a false gap in a compound that is really a metal, as many with one d electron or a mixed valence are.", "The onsets share the error of HSE06's gap. In our tests on seven magnetic oxides of Ti or V, HSE06's gap was 0.9 to 2.2 eV wider than the measured one.", "The remaining notes are on the crystal's structure and ground state.", "In our tests on oxides, the gap in r²SCAN with a U missed measured ones by 0.5 eV on average, and was about as often too wide as too narrow.", "r²SCAN+U can choose the wrong magnetic order, or give one to a crystal that really has none."], "caution": "Some of these results are doubtful; see the notes after them.", "structure": {"cell": {"a": 7.195, "b": 7.802, "c": 7.73, "alpha": 110.71, "beta": 108.38, "gamma": 106.69}, "sites": [["Ba", "1a", 0, 0, 0], ["V", "1d", 0.5, 0, 0], ["V", "2i", 0.0841, 0.5104, 0.1934], ["V", "2i", 0.1203, 0.2005, 0.6872], ["V", "2i", 0.2353, 0.5807, 0.6406], ["V", "2i", 0.347, 0.9432, 0.5776], ["V", "2i", 0.3892, 0.6302, 0.0415], ["V", "2i", 0.435, 0.3019, 0.5047], ["O", "2i", 0.0604, 0.6711, 0.4547], ["O", "2i", 0.1002, 0.3652, 0.9314], ["O", "2i", 0.154, 0.0504, 0.4315], ["O", "2i", 0.2078, 0.7372, 0.8922], ["O", "2i", 0.278, 0.439, 0.3854], ["O", "2i", 0.3266, 0.1059, 0.8401], ["O", "2i", 0.3782, 0.7809, 0.3181], ["O", "2i", 0.3959, 0.4448, 0.7723], ["O", "2i", 0.4788, 0.1636, 0.2577]], "relaxed_in": "r²SCAN+U (U = 1 eV on V)", "starting_structure": "a calculated one from the Materials Project"}, "values": {"refractive_index_at_long_wavelengths": 2.79, "electronic_permittivity": 7.76, "refractive_index_at_589_nm": 2.08, "refractive_index_at_589_nm_by_polarisation": {"at 16° from c": 2.29, "at 33° from a": 2.31, "at 54° from b": 2.26}, "birefringence_at_long_wavelengths": 0.886, "birefringence_at_589_nm": 0.05, "abbe_number": null, "onset_of_direct_absorption_at_1_per_μm_eV": 1.45, "onset_above_band_gap_eV": 0.07, "onset_of_direct_absorption_at_10_per_μm_eV": 1.59, "direct_absorption_at_589_nm_per_μm": 41, "efficiency_of_an_ideal_solar_cell_0.5_μm_thick_by_direct_absorption_percent": 30.5}, "ground_state": {"method": "r²SCAN+U", "program": "dft", "energy_above_hull_meV_per_atom": 0, "magnetic_order": "antiferromagnetic"}, "notes_on_the_results": {"notes": ["Every transition is moved up by 0.78 eV, which makes the least direct gap 1.44 eV, as in HSE06. The band gap in HSE06 is 1.38 eV, and without phonons nothing is absorbed between the two.", "The transition across r²SCAN+U's least direct gap is weak: its Kane energy 2|p|²/m is 0.02 eV, as a mean over polarisations. No transition at that point up to 3.0 eV higher has a mean Kane energy of 1 eV.", "Some polarisation reaches 1 per μm at 1.44 eV, and at 1.55 eV all of them do, a spread of 0.11 eV. The first polarisation lies at 31° from b and the last at 48° from a, 79° apart.", "Up to 8 eV, the mean ε₂, smoothed by 0.1 eV, has peaks of 13 at 1.7 eV, 1.7 at 3.7 eV and 3.4 at 5.3 eV.", "Light of 589 nm lies above the direct gap, so the index there is the real part of a complex one, which we haven't tested and which can change fast with the wavelength. The mean index doesn't rise from 656 nm to 486, where it is 2.57 and 1.36, so it has no Abbe number.", "Sunlight (AM1.5G) offers 33.8 mA/cm² above the band gap of 1.38 eV, of which a film 500 nm thick on a mirror, with no reflection at its front, absorbs 30.8 by direct transitions. With only the radiative loss of a perfect absorber with that gap, a film's efficiency would be 30.5%. That is as uncertain as the absorption near the edge.", "The shift exceeds the gap that it corrects, so the strength of the absorption near the edge is uncertain. Where that absorption is strong, the index is uncertain too, even at long wavelengths. In a magnet one shift for all transitions is crude, and those within an ion's own shell, which colour many such crystals, are missing."]}, "run_times": {"this_property": ["HSE06 single point with band energies (64 atoms, 8 k-points, bands at 5 k-points, spin-polarised): 3.6 min on 32 vCPUs (AMD EPYC).", "r²SCAN+U single point with independent-particle optics (64 atoms, 60 k-points, 589 bands, k·p interpolation between the k-points, spin-polarised): 9.1 min on 16 vCPUs (AMD EPYC).", "r²SCAN+U single point with independent-particle optics (64 atoms, 60 k-points, 1 k-point for the optics, 218 empty bands, spin-polarised): 26 min on 16 vCPUs (AMD EPYC).", "Together these used 11 vCPU-hours."]}}